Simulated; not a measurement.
{"formula": "HfCu5Zn7", "space_group": "Imm2", "property": "Bader charges", "method": {"name": "r²SCAN, with Bader's analysis of the density", "program": "our DFT code", "known_error": "In our tests on over 100 crystals, our DFT code's and VASP's mean charges of an element differed by 0.01 e in the median, and by about 0.3 e at most, in perchlorates, where our DFT code's match a calculation with all the electrons."}, "notes": ["Sites are numbered by element in the order of the structure's list, and are given only where an element's atoms differ by 0.05 e or more.", "A Bader charge is not an oxidation state: in a salt it's usually smaller, and in an alloy it also counts how the atoms share the space.", "Our own script averages the atoms' charges, and gives any maximum of the density on a bond between two like atoms of a non-metal or metalloid to those atoms.", "Electrons between the atoms, as in an electride, count as an atom's unless the density has a maximum there.", "The values leave out spin–orbit coupling."], "structure": {"cell": {"a": 4.853, "b": 8.525, "c": 8.47}, "sites": [["Hf", "2a", 0, 0, 0], ["Cu", "2b", 0, 0.5, 0.2926], ["Cu", "8e", 0.2489, 0.2495, 0.7589], ["Zn", "2a", 0, 0, 0.3493], ["Zn", "2a", 0, 0, 0.6606], ["Zn", "2b", 0, 0.5, 0.7219], ["Zn", "4d", 0, 0.2935, 0.5062], ["Zn", "4d", 0, 0.3469, 0.0122]], "relaxed_in": "r²SCAN", "starting_structure": "a calculated one from the Alexandria database"}, "values": {"mean_charges_e": {"Hf": 1.6, "Cu": -0.29, "Zn": -0.02}, "charges_of_unlike_sites_e": {"Zn1": 0.0, "Zn2": 0.03, "Zn3": -0.09, "Zn4": -0.08, "Zn5": 0.03}, "mean_basin_volumes_Å3": {"Hf": 15.3, "Cu": 12.8, "Zn": 13.7}}, "ground_state": {"method": "r²SCAN", "program": "our DFT code", "energy_above_hull_meV_per_atom": 20, "magnetic_order": "none"}, "run_times": {"this_property": ["Our DFT code, r²SCAN single point with Bader charges (13 atoms, 500 k-points): 38 s on 16 vCPUs (Intel Xeon)."]}}